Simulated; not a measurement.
{"formula": "MgHf3Fe8", "space_group": "R3m", "property": "magnetic ground state among collinear orders", "method": {"name": "r²SCAN", "program": "dft", "known_error": "On metals of V to Ni other than oxides and halides in our tests, it told rightly whether a magnet has a net moment or is an antiferromagnet in 82 of 96, made strong magnets' net moments 14% too large on average, and gave moments to 13 of 22 that have no magnetic order. Its competing phases and elements may have used any of our builds. Put on one zero, their energies agreed within 0.13 meV per atom in nine of ten, but about one magnetic run in fifty ended in another state."}, "notes": ["The moments are spins alone, and a site's is that within a sphere whose radius is about 0.4 of its atom's shortest bond.", "A label such as Hf1 counts that element's sites, in the structure's order.", "The values with spin–orbit coupling rest on a further run, with no atom moved and the spins started along c. All the others leave it out.", "Moments that are too large can reverse the polarisation's sign, as they do in iron.", "r²SCAN puts the magnetic metals Cr, Fe and Co too low in energy beside many of their compounds, so one that has been made can seem unstable, most of all where that element is among its competing phases.", "In our tests r²SCAN made most magnetic metals' net moments too large, a few by over half. A weak moment can be several times too large, and even a large one may not be real."], "caution": "Some of these results are doubtful; see the notes after them.", "structure": {"cell": {"a": 4.947, "c": 24.242}, "sites": [["Mg", "3a", 0, 0, 0], ["Hf", "3a", 0, 0, 0.1234], ["Hf", "3a", 0, 0, 0.5008], ["Hf", "3a", 0, 0, 0.6273], ["Fe", "3a", 0, 0, 0.3134], ["Fe", "3a", 0, 0, 0.8135], ["Fe", "9b", 0.1658, 0.8342, 0.3969], ["Fe", "9b", 0.167, 0.833, 0.8964]], "relaxed_in": "r²SCAN", "starting_structure": "a calculated one from the Alexandria database"}, "values": {"magnetic_order": "ferrimagnetic", "kind_of_order_is_decided_in_this_method": true, "net_moment_μB_per_formula_unit": 14.78, "magnetisation_T": 1.01, "site_moments_μB": {"Mg": -0.18, "Hf1": -0.59, "Hf2": -0.62, "Hf3": -0.66, "Fe1": 2.42, "Fe2": 2.45, "Fe3": 2.41, "Fe4": 2.42}, "spin_polarisation_at_fermi_level_percent": -26, "with_spin_orbit": {"sizes_of_spin_moments_μB": {"Mg": 0.17, "Hf": 0.61, "Fe": 2.45}, "net_spin_moment_μB_per_formula_unit": 15.09}, "without_it_on_the_same_k_points": {"sizes_of_spin_moments_μB": {"Mg": 0.17, "Hf": 0.62, "Fe": 2.45}, "net_spin_moment_μB_per_formula_unit": 15.07}, "list_of_orders": [{"order": "parallel spins on Fe1, Fe2, Fe3 and Fe4 with Hf1, Hf2 and Hf3 opposed", "energy_meV_per_magnetic_atom": 0}, {"order": "spins opposed in none of the Fe2–Fe4 pairs at 2.47 Å, all of the Fe1–Fe3 pairs at 2.47 Å, none of the Fe2–Fe3 pairs at 2.48 Å and none of the Fe1–Fe4 pairs at 2.48 Å", "energy_meV_per_magnetic_atom": 38}, {"order": "spins opposed in none of the Fe2–Fe4 pairs at 2.47 Å, none of the Fe1–Fe3 pairs at 2.47 Å, none of the Fe2–Fe3 pairs at 2.48 Å and all of the Fe1–Fe4 pairs at 2.48 Å", "energy_meV_per_magnetic_atom": 65}]}, "ground_state": {"method": "r²SCAN", "program": "dft", "energy_above_hull_meV_per_atom": 43}, "notes_on_the_results": {"notes": ["By their coarse meshes of k-points, the list's energies can be several meV off.", "The polarisation is averaged over about 0.1 eV, and is negative since it favours the minority spin.", "This is the lowest state found from 22 collinear starts. The list's distances and energies, per Fe, are from rougher runs with fewer k-points, on the structure relaxed from parallel spins. With the two compared states relaxed and with the full k-points, the best other state whose large spins aren't parallel lies 34 meV per Fe higher. The best other state turns over less often than the simplest orders do, as with two layers up and two down, or unevenly, as with one spin in four. Against parallel spins, the lowest of the simplest lies at +100 meV per Fe in the rougher runs. The list leaves out further states, from +86 up."]}}